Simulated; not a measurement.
{"formula": "C4H7ClN2Na2O4S", "space_group": "Imma", "property": "refractive index and optical absorption", "method": {"name": "r²SCAN+rVV10 by independent particles, moved to HSE06's gap, without excitons, local fields, phonons or spin–orbit coupling", "program": "dft", "known_error": "In our tests on 54 crystals with direct gaps over 1.2 eV, it missed the refractive index measured below the gap by 3% on average, while Abbe numbers were about a quarter too high, and absorption near the edge was often only half the measured."}, "notes": ["Local fields, which are strong in a molecule or a molecular ion, would lower the index most along its bonds, and can halve the birefringence, though they hardly changed a carbonate's.", "The onsets share the error of HSE06's gap. In our tests on 150 semiconductors to which it gave 1 to 4 eV, HSE06 missed the measured gap by 0.3 eV on average, and was up to about 1 eV too narrow in ionic ones.", "Coordinates of k are in the reciprocal axes of the conventional cell.", "The remaining notes are on the crystal's structure and ground state.", "The gap in r²SCAN+rVV10 is typically 20 to 30% too narrow, by our tests."], "values": {"refractive_index_at_long_wavelengths": 1.74, "electronic_permittivity": 3.01, "refractive_index_at_589_nm": 1.79, "refractive_index_at_589_nm_by_polarisation": {"along a": 1.54, "along b": 1.86, "along c": 1.94}, "birefringence_at_long_wavelengths": 0.336, "birefringence_at_589_nm": 0.4, "abbe_number": 18, "onset_of_direct_absorption_at_1_per_μm_eV": 3.85, "onset_above_band_gap_eV": 0.0, "onset_of_direct_absorption_at_10_per_μm_eV": 3.87, "direct_absorption_at_589_nm_per_μm": 0, "efficiency_of_an_ideal_solar_cell_0.5_μm_thick_by_direct_absorption_percent": 0.2}, "structure": {"cell": {"a": 6.419, "b": 16.696, "c": 8.745}, "sites": [["Na", "8g", 0.25, 0.0061, 0.25], ["C", "4e", 0, 0.25, 0.0371], ["C", "4e", 0, 0.25, 0.3585], ["C", "8h", 0, 0.1773, 0.279], ["O", "8h", 0, 0.0812, 0.6475], ["O", "8h", 0, 0.1078, 0.3363], ["N", "8h", 0, 0.1816, 0.1198], ["H", "4e", 0, 0.25, 0.4821], ["H", "8h", 0, 0.0964, 0.539], ["H", "8h", 0, 0.1307, 0.7064], ["H", "8h", 0, 0.1284, 0.0616], ["S", "4e", 0, 0.25, 0.8459], ["Cl", "4a", 0, 0, 0]], "relaxed_in": "r²SCAN+rVV10", "starting_structure": "a measured one from the Crystallography Open Database"}, "ground_state": {"method": "r²SCAN+rVV10", "program": "dft", "energy_above_hull_meV_per_atom": 73, "magnetic_order": "none"}, "notes_on_the_results": {"notes": ["Every transition is moved up by 0.71 eV, which makes the least direct gap 3.85 eV, as in HSE06. That is also its band gap.", "The transition across r²SCAN+rVV10's least direct gap, at the zone-boundary point k = (0, 1, 0), is allowed: its Kane energy 2|p|²/m is 1.86 eV, as a mean over polarisations (0.00 along a, 0.00 along b and 5.6 along c).", "Some polarisation reaches 1 per μm at 3.85 eV, and at 4.39 eV all of them do, a spread of 0.54 eV. By axis, it is first reached at 4.20 eV along a, 4.39 eV along b and 3.85 eV along c.", "Up to 11 eV, the mean ε₂, smoothed, has 5 peaks, of which the lowest in energy and the most prominent are 2.0 at 4.2 eV, 2.0 at 5.0 eV, 2.9 at 5.9 eV and 1.9 at 6.8 eV."]}, "run_times": {"this_property": ["HSE06 single point with band energies (42 atoms, 16 k-points, bands at 3 k-points): 35 s on 16 vCPUs (AMD EPYC).", "r²SCAN+rVV10 single point with independent-particle optics, 2 runs (42 atoms, 48 k-points): 26 s (1 k-point for the optics, 61 empty bands) and 2.6 min (109 empty bands) on 16 vCPUs (AMD EPYC).", "Together these used 59 vCPU-minutes."]}}